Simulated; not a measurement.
{"formula": "La5MgIr3O16", "space_group": "P-1", "property": "effective masses", "method": {"name": "r²SCAN without spin–orbit coupling or phonons, as the bare bands' conductivity masses, averaged over each edge's carriers at 300 K", "program": "The DFT code and BoltzTraP2 26.3.1", "known_error": "We have no test on magnets or on bands as narrow as its electrons' and holes', whose masses depend strongly on the functional, and whose real carriers often hop as small polarons."}, "notes": ["A carrier's mass is the harmonic mean over directions.", "The distance to the next band is the least at one k-point, among the states within 0.1 eV of the edge.", "Spin–orbit coupling on its heavy atoms can change the masses markedly.", "The moments are held in their order, which a real crystal may have lost at 300 K. Another order, even of nearly the same energy, can halve or double a heavy mass.", "Values are capped at 50 mₑ. A heavier mass is only rough, and the interpolation's noise can make it far too light.", "The remaining notes are on the crystal's structure and ground state.", "r²SCAN can choose the wrong magnetic order, or give one to a crystal that really has none."], "caution": "Some of these results are doubtful; see the notes after them.", "values": {"electron_mass_mₑ": 23, "electron_masses_by_direction_mₑ": {"along [1−10]": 11, "at 20° from c": 35, "at 25° from [110]": "over 50"}, "electron_density_of_states_mass_mₑ": 11, "effective_density_of_conduction_states_at_300_K_per_cm3": 9.4e+20, "distance_to_the_next_conduction_band_of_its_spin_eV": 0.02, "hole_mass_mₑ": 7.4, "hole_masses_by_direction_mₑ": {"at 15° from b": 4.6, "at 13° from a": 6.1, "at 3° from the normal to the ab plane": 40}, "hole_density_of_states_mass_mₑ": 6.7, "effective_density_of_valence_states_at_300_K_per_cm3": 4.3e+20, "distance_to_the_next_valence_band_of_its_spin_eV": 0.01}, "structure": {"cell": {"a": 5.665, "b": 5.68, "c": 9.987, "alpha": 93.99, "beta": 93.48, "gamma": 91.37}, "sites": [["La", "1a", 0, 0, 0], ["La", "2i", 0.0317, 0.5101, 0.7026], ["La", "2i", 0.4849, 0.9733, 0.2997], ["Mg", "1h", 0.5, 0.5, 0.5], ["Ir", "1b", 0, 0, 0.5], ["Ir", "2i", 0.4476, 0.4474, 0.1117], ["O", "2i", 0.071, 0.0726, 0.6866], ["O", "2i", 0.1961, 0.289, 0.4678], ["O", "2i", 0.2077, 0.6933, 0.1338], ["O", "2i", 0.2287, 0.2236, 0.178], ["O", "2i", 0.2915, 0.8017, 0.4986], ["O", "2i", 0.2988, 0.7842, 0.8652], ["O", "2i", 0.3187, 0.3112, 0.932], ["O", "2i", 0.4641, 0.461, 0.699]], "relaxed_in": "r²SCAN", "starting_structure": "a guess, made by putting other elements into another crystal's structure, and relaxing or resizing it with learned potentials"}, "ground_state": {"method": "r²SCAN", "program": "dft", "energy_above_hull_meV_per_atom": 0, "magnetic_order": "antiferromagnetic"}, "notes_on_the_results": {"notes": ["Electrons: 11.0 mₑ along [1−10], 34.7 at 20° from c and 79 at 25° from [110], with a harmonic mean of 22.7. Their density-of-states mass, with all bands and valleys, is 11.2 mₑ. At the edge's own wavevector, the next band of its spin lies 0.14 eV higher. Among the states within 0.1 eV of the edge, that vertical distance falls to about 0.02 eV.", "The gap of these bands, 0.23 eV, is well under HSE06's, 1.19, but HSE06 can overstate the gaps of such compounds, so either may be the nearer.", "The real crystal may be a metal, without these band edges.", "The magnetic cell is twice as large as the crystal's primitive cell. That folds the bands, so the next band can be the same one, brought from another wavevector.", "The remaining notes are on the crystal's structure and ground state.", "Without a U, the gap in r²SCAN of a compound with moments on an open d shell can be several times too narrow.", "The ground state leaves out spin–orbit coupling, which is strong on Ir, and can change or remove the moments, and with them the order and any gap.", "By the formula's charges, its Ir has four 5d electrons, and in an octahedron spin–orbit coupling usually leaves such an ion with no moment (J = 0). So the real crystal may well have no moments on Ir, and no order of them. In our tests K₂OsBr₆ and Ba₂YIrO₆ kept their moments even with the coupling, though both are really non-magnetic (Warzanowski et al., doi:10.1103/PhysRevB.108.125120, 2023; and Hammerath et al., arXiv:1707.06027, 2017).", "A further run with spin–orbit coupling ended with markedly other moments than the ground state's, which may or may not be the coupling's doing."]}, "run_times": {"this_property": ["r²SCAN single point with band energies, 7 runs (50 atoms, 192 k-points, spin-polarised): from 3.7 min (bands at 50 k-points) to 8.6 min (bands at 160 k-points) on 16 vCPUs (AMD EPYC), summing to 44 min.", "BoltzTraP2, band interpolation and Boltzmann transport (50 atoms, 20 bands, 313 irreducible k-points): 7 s on 4 vCPUs (AMD EPYC).", "Together these used 12 vCPU-hours."]}}